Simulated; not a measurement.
{"formula": "NiTa2O6", "space_group": "P4_2/mnm", "property": "the elastic constants, and the bulk, shear and Young's moduli, in a hybrid", "method": {"name": "small strains in a hybrid, starting from the crystal as relaxed in PBE0", "program": "dft", "run_in": "PBE0", "as_run": ["The DFT code strained the relaxed crystal in PBE0. Its stresses aren't corrected for its coarse k-mesh, since r²SCAN may not hold this insulator's state."], "in_general": "The crystal is strained slightly along each independent direction, in the hybrid that relaxed it and its own magnetic order. Each cell's atoms are relaxed on a coarse k-mesh, and r²SCAN's change of stress on a fine one corrects for that, except in a magnetic or correlated insulator, or where a strain nearly closes r²SCAN's gap. The moduli are Hill's means at 0 K. The DFT code relaxes the crystal and each strained cell's atoms, and gives the stresses. Our own scripts combine them and fit the constants."}, "notes": ["The DFT code strained the relaxed crystal in PBE0. Its stresses aren't corrected for its coarse k-mesh, since r²SCAN may not hold this insulator's state."], "values": {"bulk_modulus_in_GPa": 211, "shear_modulus_in_GPa": 98, "Young's_modulus_in_GPa": 254}, "structure": {"cell": {"a": 4.728, "c": 9.103}, "sites": [["Ni", "2a", 0, 0, 0], ["Ta", "4e", 0, 0, 0.3313], ["O", "4f", 0.311, 0.311, 0], ["O", "8j", 0.2971, 0.2971, 0.3251]], "relaxed_in": "PBE0", "starting_structure": "a measured one from the Crystallography Open Database"}, "notes_on_the_results": {"notes": ["Elastic constants in GPa (atoms relaxed under strains of about 1%, x along a and y in the plane of a and b, averaged over magnetic domains): C₁₁ = 273, C₁₂ = 174, C₁₃ = 153, C₃₃ = 412, C₄₄ = 90.5, C₆₆ = 197.", "A polycrystal, by Hill's mean: bulk modulus 211 GPa, shear modulus 97.9 GPa, Young's modulus 254 GPa, Poisson's ratio 0.30."]}, "run_times": {"this_calculation": ["PBE0 relaxation in a fixed cell for the elastic constants, 7 runs (36 atoms, 12 k-points, spin-polarised): from 9.0 min (3 steps) to 79 min (11 steps) on 16 vCPUs, summing to 4.7 h."]}}